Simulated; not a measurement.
{"formula": "CsHIF7", "space_group": "P-1", "property": "infrared spectrum", "method": {"name": "r²SCAN, from the harmonic vibrations at Γ and the Born charges", "program": "dft", "known_error": "In our tests of r²SCAN on 200 measured infrared and Raman lines of 41 crystals, half of the frequencies were within 1.6% and nine in ten within 7%, soft ones worst, but no intensity was compared with a measurement."}, "notes": ["By symmetry, the optical modes are 30Ag, seen in Raman spectra alone; and 27Au, seen in infrared spectra alone.", "Only a few kinds of bond are examined in naming a mode's motion, so it may also stretch others.", "The lines are at their harmonic, transverse frequencies. Stability away from Γ wasn't calculated. Intensities are areas, averaged over directions and for a mole of the formula as it's written. A relative one has the largest as 100, and is null where symmetry forbids the line. Only the main shares of the kinetic energy are given.", "The values leave out spin–orbit coupling.", "The remaining notes are on the crystal's structure and ground state.", "The gap of a halide in r²SCAN is typically 25 to 35% too narrow, by our tests.", "With spin–orbit coupling a gap in r²SCAN is usually too narrow, so it needn't be nearer the real one than the gap without."], "caution": "Some of these results are doubtful; see the notes after them.", "structure": {"cell": {"a": 5.324, "b": 8.197, "c": 8.442, "alpha": 108.7, "beta": 106.31, "gamma": 92.14}, "sites": [["Cs", "2i", 0.1556, 0.3307, 0.2264], ["H", "2i", 0.1883, 0.7147, 0.5559], ["I", "2i", 0.3041, 0.1471, 0.7315], ["F", "2i", 0.0583, 0.8469, 0.5317], ["F", "2i", 0.115, 0.3307, 0.8327], ["F", "2i", 0.2264, 0.0367, 0.8886], ["F", "2i", 0.2716, 0.6165, 0.5852], ["F", "2i", 0.41, 0.9895, 0.2913], ["F", "2i", 0.4346, 0.7263, 0.0569], ["F", "2i", 0.4722, 0.3068, 0.6554]], "relaxed_in": "r²SCAN", "starting_structure": "a measured one from the Crystallography Open Database"}, "values": {"infrared_active_lines": 27, "strongest_line_cm-1": 2561, "its_intensity_km_per_mol": 3867, "total_intensity_km_per_mol": 6278, "highest_polar_longitudinal_frequency_cm-1": 2662, "lines": [{"frequency_cm-1": 30, "symmetry": "Ag", "relative_intensity": null, "raman_active": true, "kinetic_energy": "F 50%, I 41%", "motion": "shifts IF₅ groups"}, {"frequency_cm-1": 38, "symmetry": "Ag", "relative_intensity": null, "raman_active": true, "kinetic_energy": "Cs 49%, F 29%, I 21%"}, {"frequency_cm-1": 41, "symmetry": "Au", "relative_intensity": 0, "raman_active": false, "kinetic_energy": "F 59%, Cs 31%"}, {"frequency_cm-1": 43, "symmetry": "Ag", "relative_intensity": null, "raman_active": true, "kinetic_energy": "Cs 68%, F 24%"}, {"frequency_cm-1": 46, "symmetry": "Au", "relative_intensity": 0, "raman_active": false, "kinetic_energy": "Cs 46%, F 38%, I 15%"}, {"frequency_cm-1": 48, "symmetry": "Ag", "relative_intensity": null, "raman_active": true, "kinetic_energy": "Cs 56%, F 32%"}, {"frequency_cm-1": 55, "symmetry": "Au", "relative_intensity": 0, "raman_active": false, "kinetic_energy": "Cs 51%, F 37%"}, {"frequency_cm-1": 59, "symmetry": "Ag", "relative_intensity": null, "raman_active": true, "kinetic_energy": "Cs 77%"}, {"frequency_cm-1": 63, "symmetry": "Au", "relative_intensity": 0, "raman_active": false, "kinetic_energy": "F 82%", "motion": "turns IF₅ groups"}, {"frequency_cm-1": 63, "symmetry": "Ag", "relative_intensity": null, "raman_active": true, "kinetic_energy": "F 93%", "motion": "turns IF₅ groups"}, {"frequency_cm-1": 65, "symmetry": "Au", "relative_intensity": 0, "raman_active": false, "kinetic_energy": "F 55%, Cs 32%"}, {"frequency_cm-1": 76, "symmetry": "Au", "relative_intensity": 0, "raman_active": false, "kinetic_energy": "F 100%", "motion": "turns IF₅ groups"}, {"frequency_cm-1": 84, "symmetry": "Ag", "relative_intensity": null, "raman_active": true, "kinetic_energy": "F 50%, I 40%", "motion": "shifts IF₅ groups"}, {"frequency_cm-1": 88, "symmetry": "Ag", "relative_intensity": null, "raman_active": true, "kinetic_energy": "F 77%, I 19%", "motion": "turns IF₅ groups"}, {"frequency_cm-1": 98, "symmetry": "Ag", "relative_intensity": null, "raman_active": true, "kinetic_energy": "F 79%, I 15%", "motion": "turns IF₅ groups"}, {"frequency_cm-1": 100, "symmetry": "Ag", "relative_intensity": null, "raman_active": true, "kinetic_energy": "F 90%"}, {"frequency_cm-1": 120, "symmetry": "Ag", "relative_intensity": null, "raman_active": true, "kinetic_energy": "F 95%", "motion": "shifts HF groups"}, {"frequency_cm-1": 121, "symmetry": "Au", "relative_intensity": 0, "raman_active": false, "kinetic_energy": "F 90%"}, {"frequency_cm-1": 129, "symmetry": "Au", "relative_intensity": 0, "raman_active": false, "kinetic_energy": "F 88%", "motion": "shifts HF groups"}, {"frequency_cm-1": 135, "symmetry": "Au", "relative_intensity": 0, "raman_active": false, "kinetic_energy": "F 86%"}, {"frequency_cm-1": 141, "symmetry": "Au", "relative_intensity": 0, "raman_active": false, "kinetic_energy": "F 93%"}, {"frequency_cm-1": 147, "symmetry": "Ag", "relative_intensity": null, "raman_active": true, "kinetic_energy": "F 93%", "motion": "shifts HF groups"}, {"frequency_cm-1": 159, "symmetry": "Ag", "relative_intensity": null, "raman_active": true, "kinetic_energy": "F 98%"}, {"frequency_cm-1": 168, "symmetry": "Ag", "relative_intensity": null, "raman_active": true, "kinetic_energy": "F 95%"}, {"frequency_cm-1": 175, "symmetry": "Ag", "relative_intensity": null, "raman_active": true, "kinetic_energy": "F 89%", "motion": "bends IF₅ groups"}, {"frequency_cm-1": 179, "symmetry": "Au", "relative_intensity": 0, "raman_active": false, "kinetic_energy": "F 98%", "motion": "bends IF₅ groups"}, {"frequency_cm-1": 179, "symmetry": "Ag", "relative_intensity": null, "raman_active": true, "kinetic_energy": "F 93%", "motion": "bends IF₅ groups"}, {"frequency_cm-1": 200, "symmetry": "Au", "relative_intensity": 1, "raman_active": false, "kinetic_energy": "F 83%, I 16%"}, {"frequency_cm-1": 205, "symmetry": "Au", "relative_intensity": 3, "raman_active": false, "kinetic_energy": "F 90%"}, {"frequency_cm-1": 221, "symmetry": "Au", "relative_intensity": 0, "raman_active": false, "kinetic_energy": "F 98%", "motion": "bends IF₅ groups"}, {"frequency_cm-1": 226, "symmetry": "Ag", "relative_intensity": null, "raman_active": true, "kinetic_energy": "F 100%", "motion": "bends IF₅ groups"}, {"frequency_cm-1": 246, "symmetry": "Au", "relative_intensity": 1, "raman_active": false, "kinetic_energy": "F 93%", "motion": "bends IF₅ groups"}, {"frequency_cm-1": 247, "symmetry": "Ag", "relative_intensity": null, "raman_active": true, "kinetic_energy": "F 99%", "motion": "bends IF₅ groups"}, {"frequency_cm-1": 291, "symmetry": "Au", "relative_intensity": 2, "raman_active": false, "kinetic_energy": "F 78%, I 22%", "motion": "bends IF₅ groups"}, {"frequency_cm-1": 303, "symmetry": "Ag", "relative_intensity": null, "raman_active": true, "kinetic_energy": "F 71%, I 29%", "motion": "bends IF₅ groups"}, {"frequency_cm-1": 348, "symmetry": "Au", "relative_intensity": 0, "raman_active": false, "kinetic_energy": "F 92%", "motion": "bends IF₅ groups"}, {"frequency_cm-1": 352, "symmetry": "Ag", "relative_intensity": null, "raman_active": true, "kinetic_energy": "F 93%", "motion": "bends IF₅ groups"}, {"frequency_cm-1": 357, "symmetry": "Ag", "relative_intensity": null, "raman_active": true, "kinetic_energy": "F 94%", "motion": "bends IF₅ groups"}, {"frequency_cm-1": 357, "symmetry": "Au", "relative_intensity": 0, "raman_active": false, "kinetic_energy": "F 93%", "motion": "bends IF₅ groups"}, {"frequency_cm-1": 421, "symmetry": "Au", "relative_intensity": 7, "raman_active": false, "kinetic_energy": "F 95%"}, {"frequency_cm-1": 436, "symmetry": "Ag", "relative_intensity": null, "raman_active": true, "kinetic_energy": "F 96%"}, {"frequency_cm-1": 496, "symmetry": "Au", "relative_intensity": 10, "raman_active": false, "kinetic_energy": "F 83%, I 17%", "motion": "stretches I–F antisymmetrically"}, {"frequency_cm-1": 503, "symmetry": "Au", "relative_intensity": 8, "raman_active": false, "kinetic_energy": "F 85%", "motion": "stretches I–F antisymmetrically"}, {"frequency_cm-1": 506, "symmetry": "Ag", "relative_intensity": null, "raman_active": true, "kinetic_energy": "F 95%", "motion": "stretches I–F antisymmetrically"}, {"frequency_cm-1": 511, "symmetry": "Ag", "relative_intensity": null, "raman_active": true, "kinetic_energy": "F 79%, I 21%", "motion": "stretches I–F antisymmetrically"}, {"frequency_cm-1": 530, "symmetry": "Ag", "relative_intensity": null, "raman_active": true, "kinetic_energy": "F 82%, I 18%", "motion": "stretches I–F antisymmetrically"}, {"frequency_cm-1": 531, "symmetry": "Au", "relative_intensity": 6, "raman_active": false, "kinetic_energy": "F 89%", "motion": "stretches I–F antisymmetrically"}, {"frequency_cm-1": 550, "symmetry": "Au", "relative_intensity": 5, "raman_active": false, "kinetic_energy": "F 91%", "motion": "stretches I–F antisymmetrically"}, {"frequency_cm-1": 551, "symmetry": "Ag", "relative_intensity": null, "raman_active": true, "kinetic_energy": "F 92%", "motion": "stretches I–F antisymmetrically"}, {"frequency_cm-1": 604, "symmetry": "Au", "relative_intensity": 6, "raman_active": false, "kinetic_energy": "F 89%", "motion": "stretches I–F"}, {"frequency_cm-1": 626, "symmetry": "Ag", "relative_intensity": null, "raman_active": true, "kinetic_energy": "F 87%", "motion": "stretches I–F"}, {"frequency_cm-1": 1041, "symmetry": "Ag", "relative_intensity": null, "raman_active": true, "kinetic_energy": "H 97%", "motion": "turns HF groups"}, {"frequency_cm-1": 1043, "symmetry": "Au", "relative_intensity": 4, "raman_active": false, "kinetic_energy": "H 97%", "motion": "turns HF groups"}, {"frequency_cm-1": 1067, "symmetry": "Ag", "relative_intensity": null, "raman_active": true, "kinetic_energy": "H 97%", "motion": "turns HF groups"}, {"frequency_cm-1": 1069, "symmetry": "Au", "relative_intensity": 5, "raman_active": false, "kinetic_energy": "H 97%", "motion": "turns HF groups"}, {"frequency_cm-1": 2561, "symmetry": "Au", "relative_intensity": 100, "raman_active": false, "kinetic_energy": "H 94%", "motion": "stretches H–F"}, {"frequency_cm-1": 2627, "symmetry": "Ag", "relative_intensity": null, "raman_active": true, "kinetic_energy": "H 94%", "motion": "stretches H–F"}]}, "ground_state": {"method": "r²SCAN", "program": "dft", "energy_above_hull_meV_per_atom": 0, "magnetic_order": "none"}, "notes_on_the_results": {"notes": ["The Born charges, as means over directions and each element's atoms, are 1.38 for Cs, 0.91 for H, 4.72 for I and −1.00 for F. A line's dipole needn't follow from the mean Born charges, since their principal values run from 0.28 to 2.02 for H and from −1.99 to −0.39 for F.", "A proton lies in a short hydrogen bond, which harmonic vibrations describe poorly."]}, "run_times": {"this_property": ["r²SCAN DFPT Γ-point phonons, permittivity and Born charges with their ground state (20 atoms, 36 k-points, further k-points of its own for the field's response): 59 s on 16 vCPUs (AMD EPYC)."]}}